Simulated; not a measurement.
{"formula": "CaMg4Zn2", "space_group": "P4_2/mnm", "property": "plasma frequency and Fermi velocity", "method": {"name": "r²SCAN", "program": "The DFT code and BoltzTraP2 26.3.1", "known_error": "In our tests on 28 metals, its plasma frequencies missed the measured ones by 13% in the median and were mostly too high, most of all in the magnets Fe and FeSn, at 1.7 and 2.6 times the measured."}, "notes": ["BoltzTraP2 interpolated the bands from 2958 irreducible k-points. The sums over the Fermi surface are at 300 K, without spin–orbit coupling. The plasma frequency is Drude's, unscreened. All electrons are taken to have one mean free path λ, which isn't calculated. Correlations that make electrons heavier are left out."], "values": {"plasma_frequency_eV": 4.9, "rms_fermi_velocity_1e5_m_per_s": 6.07, "resistivity_times_mean_free_path_1e-16_ohm_m2": 13.8, "lowest_plasma_frequency_eV": 4.58, "highest_plasma_frequency_eV": 5.46, "resistivity_times_mean_free_path_along_best_axis_1e-16_ohm_m2": 11.9, "resistivity_times_mean_free_path_along_worst_axis_1e-16_ohm_m2": 14.9}, "structure": {"cell": {"a": 8.308, "c": 4.525}, "sites": [["Ca", "2a", 0, 0, 0], ["Mg", "8i", 0.1589, 0.5925, 0], ["Zn", "4f", 0.2819, 0.2819, 0]], "relaxed_in": "r²SCAN", "starting_structure": "a calculated one from the Alexandria database"}, "ground_state": {"method": "r²SCAN", "program": "dft", "energy_above_hull_meV_per_atom": 17, "magnetic_order": "none"}, "notes_on_the_results": {"notes": ["The plasma frequency is 4.58 eV in the ab plane and 5.46 along c, with a root mean square of 4.90. On their own k-mesh, these sums have 0.56 states per eV and atom at the Fermi level.", "The resistivity times λ is 14.9 × 10⁻¹⁶ Ω m² in the ab plane and 11.9 along c, with a harmonic mean of 13.8."]}, "run_times": {"this_property": ["r²SCAN single point with band energies, 12 runs (14 atoms, 160 k-points): from 9 s (bands at 36 k-points) to 54 s (bands at 320 k-points) on 16 vCPUs, summing to 5.7 min.", "BoltzTraP2, band interpolation and Boltzmann transport, 6 runs (14 atoms, 9 bands): from 7 s (190 irreducible k-points) to 71 s (2,958 irreducible k-points) on 4 vCPUs, summing to 2.0 min.", "Together these used 1.7 vCPU-hours."]}}